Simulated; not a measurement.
{"material": "amorphous Zn₆₉In₁₆Mg₁₅ oxide", "family": "amorphous oxide semiconductors", "design": {"base": "Zn", "second": "In", "second_percent": 16, "third": "Mg", "third_percent": 15, "fourth": null, "fourth_percent": 0}, "nominal_atomic_percent": {"In": 7.69, "Mg": 7.21, "O": 51.92, "Zn": 33.17}, "method": "One cell of this glass, which learned potentials quenched from the melt and DFT then relaxed. One cell's values scatter about the glass's. Springs kept the hot anions from pairing. So fast a quench leaves more disorder than a real glass has, and the composition may really crystallise or unmix. VASP then calculated the cells in r²SCAN+rVV10 at one k-point, without spin. A cell counts as relaxed if no force is over 0.15 eV/Å. A learned potential proposes how the ions follow a strain or a field, and directions in which it slides are pinned. That can leave one cell's modulus a fifth too high. The moduli are Voigt's averages, an upper bound. Neighbours are counted within 1.32 times the cation's usual distance to its three nearest anions, and their means are over the cations. The mean bond length averages each kind of bond's median. The formation energy is from the elements' crystals and molecules, whose runs had their own cutoff and k-meshes, with no correction. The electrons' responses are plain r²SCAN's. ε∞ is from our DFT code, by perturbation theory on a 3×3×3 mesh, with the cells as VASP had relaxed them. The ions' part of κ is VASP's, with Born charges from a finite field at one k-point. The spectrum is VASP's, of independent electrons on a 3×3×3 mesh, with the empty bands raised by HSE06's shift. Tauc's line is fitted where α is 30,000 to 200,000 per cm, and no gap is given where it ends well below the cells' lowest transitions. The index is at 633 nm, from our DFT code's ε∞, with that spectrum's dispersion.", "check_against_measurements": {"summary": "Against measurements on dense films and bulk glasses of oxides and oxynitrides, this method's mean error, and its root-mean-square error in a change, were: density 1% low and 5% (45 cases); Young's modulus 18% low and 21% (29 cases); index 1% high and 3% (34 cases); dielectric constant κ 3% low and 37% (76 cases); Tauc gap 13% low and 23% (31 cases, and 1 with no value). Over amorphous materials of all sorts, they were 1% high and 2% for 50 bond lengths, and 1% high and 13% for 53 coordination numbers. No formation energy or thermal conductivity was compared. Those cases had ε∞ from VASP's finite field at one k-point, so the index and κ with our DFT code's ε∞ haven't been compared with measurements.", "properties": {"density": {"bar": "met", "least_change_taken_as_resolved": "12%"}, "Young's modulus": {"bar": "missed, with an error in a change of 21% (23% among films), against a bar of 11% and 64% for predicting no change", "least_change_taken_as_resolved": "26%"}, "refractive index": {"bar": "missed, with an error in a change of 4.1% among films, against a bar of 3.5% and 19% for predicting no change", "least_change_taken_as_resolved": "7%"}, "dielectric constant κ": {"bar": "missed, with an error in a change of 37% (45% among films), against a bar of 15% and 90% for predicting no change", "least_change_taken_as_resolved": "57%"}, "mean bond length": {"bar": "missed, with an error in a change of 2.7% among films, against a bar of 2% and 22% for predicting no change", "least_change_taken_as_resolved": "4%"}, "mean coordination number": {"bar": "missed, with an error in a change of 13% (15% among films), against a bar of 10% and 69% for predicting no change", "least_change_taken_as_resolved": "17%"}}}, "atoms_in_the_cell": {"In": 8, "Mg": 8, "O": 54, "Zn": 34}, "density_g_per_cm3": 5.563, "youngs_modulus_gpa": 107.853, "mean_coordination": 4.44, "mean_bond_length_angstrom": 2.021, "formation_energy_ev_per_atom": -1.793, "static_dielectric_constant": 12.176, "refractive_index": 2.104, "bulk_modulus_gpa": 118.63, "shear_modulus_gpa": 39.991, "electronic_dielectric_constant": 4.164, "hse06_gap_between_levels_at_gamma_ev": 2.375, "failures": [], "structure_from_the_learned_potential": {"cubic_cell_side_angstrom": 10.807, "positions_angstrom": {"In": [[4.71, 7.781, 5.665], [5.443, 4.864, 0.679], [6.994, 7.529, 2.97], [6.302, 1.91, 2.102], [8.464, 1.989, 10.459], [4.229, 8.145, 0.663], [8.865, 10.079, 8.837], [2.716, 8.857, 8.4]], "Mg": [[2.291, 8.212, 3.855], [9.467, 7.239, 10.782], [6.958, 10.418, 4.812], [4.239, 10.389, 2.839], [5.797, 10.424, 8.149], [1.078, 0.115, 3.381], [8.624, 4.443, 2.316], [10.179, 4.459, 10.639]], "O": [[2.761, 1.015, 3.148], [9.281, 3.487, 9.191], [0.028, 10.683, 1.763], [4.539, 5.897, 6.984], [9.454, 4.785, 4.14], [9.883, 2.81, 1.128], [7.376, 0.776, 9.071], [1.253, 6.472, 3.346], [6.216, 6.141, 9.907], [4.454, 1.175, 8.801], [3.656, 6.106, 1.23], [9.521, 5.684, 1.183], [3.541, 1.708, 5.807], [9.656, 7.624, 5.643], [4.745, 0.684, 1.11], [6.726, 8.349, 4.92], [0.833, 8.016, 7.868], [6.646, 3.072, 0.266], [0.245, 1.709, 4.254], [0.167, 5.139, 6.677], [3.299, 7.311, 9.682], [7.958, 2.748, 3.087], [7.342, 8.916, 7.948], [9.288, 6.236, 9.196], [1.367, 2.502, 8.24], [6.441, 0.62, 6.435], [5.377, 9.284, 10.014], [2.217, 2.126, 0.287], [2.336, 4.214, 4.42], [7.594, 5.88, 6.822], [1.093, 5.06, 9.885], [0.804, 9.374, 4.512], [10.144, 0.607, 9.955], [2.044, 10.598, 7.222], [6.22, 3.593, 5.139], [2.817, 9.049, 1.96], [3.863, 9.322, 4.461], [4.441, 9.202, 7.222], [4.518, 6.186, 4.162], [0.517, 7.683, 0.545], [6.613, 3.564, 8.129], [7.812, 0.533, 1.216], [8.823, 10.77, 4.254], [9.054, 2.605, 6.437], [5.773, 8.824, 1.95], [4.133, 4.168, 9.812], [4.723, 3.54, 2.286], [5.742, 0.679, 3.696], [6.824, 5.538, 2.358], [10.074, 10.704, 7.239], [2.071, 10.199, 9.943], [8.428, 8.864, 10.548], [8.994, 8.196, 2.573], [2.521, 7.234, 5.667]], "Zn": [[0.44, 1.462, 0.595], [7.86, 7.803, 6.516], [1.968, 6.436, 0.091], [3.517, 0.587, 10.411], [3.505, 10.508, 5.876], [1.297, 9.424, 0.756], [4.461, 5.901, 8.912], [0.768, 0.594, 8.633], [9.827, 0.99, 5.633], [3.022, 1.708, 7.636], [7.881, 5.008, 8.744], [5.617, 4.67, 3.685], [3.01, 5.579, 2.963], [0.519, 4.803, 4.362], [2.282, 3.538, 9.73], [0.24, 6.224, 8.481], [2.174, 2.278, 4.532], [7.491, 1.94, 7.446], [10.485, 3.378, 7.639], [5.395, 1.819, 5.264], [9.676, 9.008, 4.243], [9.473, 1.528, 2.877], [9.203, 5.631, 5.876], [6.812, 7.933, 9.559], [0.561, 9.524, 6.447], [6.35, 10.252, 0.549], [0.701, 7.062, 6.069], [10.569, 6.878, 2.274], [3.193, 5.394, 5.687], [8.186, 3.332, 4.897], [5.467, 2.709, 9.423], [9.096, 9.835, 1.362], [3.374, 2.23, 1.822], [6.034, 4.719, 6.695]]}}, "structure_relaxed_by_dft": {"cubic_cell_side_angstrom": 10.783, "positions_angstrom": {"In": [[4.706, 7.763, 5.654], [5.434, 4.849, 0.68], [6.954, 7.509, 2.99], [6.289, 1.894, 2.101], [8.452, 1.995, 10.437], [4.24, 8.121, 0.654], [8.838, 10.046, 8.834], [2.72, 8.852, 8.38]], "Mg": [[2.282, 8.196, 3.833], [9.411, 7.203, 10.721], [6.944, 10.389, 4.806], [4.237, 10.354, 2.823], [5.781, 10.399, 8.135], [1.055, 0.124, 3.389], [8.568, 4.468, 2.321], [10.28, 4.318, 10.741]], "O": [[2.747, 0.989, 3.139], [9.291, 3.558, 9.233], [0.031, 10.622, 1.772], [4.51, 5.879, 6.969], [9.43, 4.787, 4.116], [9.903, 2.745, 1.168], [7.355, 0.786, 9.065], [1.247, 6.449, 3.324], [6.203, 6.121, 9.896], [4.449, 1.163, 8.779], [3.656, 6.084, 1.214], [9.503, 5.636, 1.127], [3.537, 1.724, 5.799], [9.645, 7.629, 5.659], [4.745, 0.676, 1.109], [6.719, 8.346, 4.921], [0.852, 8.0, 7.854], [6.652, 3.069, 0.278], [0.238, 1.723, 4.252], [0.175, 5.126, 6.652], [3.29, 7.302, 9.658], [7.924, 2.765, 3.079], [7.302, 8.931, 7.933], [9.155, 6.441, 9.009], [1.356, 2.504, 8.226], [6.428, 0.61, 6.425], [5.357, 9.267, 9.979], [2.214, 2.138, 0.292], [2.347, 4.198, 4.381], [7.545, 5.863, 6.743], [1.077, 5.059, 9.86], [0.799, 9.356, 4.502], [10.11, 0.617, 9.925], [2.037, 10.587, 7.191], [6.204, 3.578, 5.144], [2.82, 9.004, 1.947], [3.857, 9.293, 4.441], [4.432, 9.187, 7.202], [4.54, 6.195, 4.137], [0.48, 7.659, 0.518], [6.632, 3.562, 8.133], [7.811, 0.543, 1.224], [8.802, 10.754, 4.231], [9.043, 2.611, 6.441], [5.765, 8.817, 1.944], [4.138, 4.146, 9.789], [4.722, 3.528, 2.284], [5.727, 0.664, 3.688], [6.804, 5.529, 2.347], [10.03, 10.673, 7.228], [2.054, 10.191, 9.92], [8.381, 8.854, 10.555], [8.961, 8.144, 2.577], [2.522, 7.215, 5.627]], "Zn": [[0.477, 1.384, 0.587], [7.847, 7.79, 6.54], [1.959, 6.441, 0.085], [3.518, 0.584, 10.396], [3.498, 10.493, 5.844], [1.296, 9.384, 0.755], [4.445, 5.89, 8.891], [0.757, 0.596, 8.595], [9.805, 0.992, 5.627], [3.015, 1.701, 7.621], [7.89, 5.017, 8.724], [5.607, 4.649, 3.692], [3.019, 5.57, 2.952], [0.521, 4.775, 4.336], [2.293, 3.541, 9.689], [0.187, 6.224, 8.475], [2.169, 2.264, 4.528], [7.474, 1.93, 7.423], [10.457, 3.396, 7.638], [5.382, 1.81, 5.248], [9.65, 8.978, 4.235], [9.434, 1.526, 2.861], [9.183, 5.636, 5.853], [6.801, 7.902, 9.52], [0.546, 9.488, 6.44], [6.365, 10.212, 0.534], [0.712, 7.036, 6.056], [10.535, 6.856, 2.253], [3.172, 5.371, 5.669], [8.169, 3.33, 4.896], [5.477, 2.682, 9.41], [9.065, 9.792, 1.396], [3.365, 2.226, 1.834], [5.998, 4.692, 6.705]]}}, "run_times": ["r²SCAN response to a field in our DFT code, 4 runs (100 to 104 atoms): 26 to 34 s each on one H100."]}